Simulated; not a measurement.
{"pair": "Ti–Au", "atomic_numbers": [22, 79], "series": ["Short-range repulsion between Ti and another atom", "Short-range repulsion between Au and another atom"], "about": "The energy of two neutral atoms as they're pushed together, over that of the separate atoms in the same method. It sets how an ion scatters and slows in plasma etching, sputtering and implantation. Each value is that of the lowest electronic state found with the nuclei at rest. A real collision can be too fast to stay in that state, and can eject electrons, and in a solid the neighbours change the last few eV.", "method": "All-electron calculations in PySCF, spin-unrestricted, with scalar relativity (spin-free X2C), Gaussian nuclei, density fitting and no spin–orbit coupling. The basis is Dyall's uncontracted all-electron triple-zeta one, to which we added even-tempered diffuse functions, and d and f functions in its gaps. It has no counterpoise correction. Of the functionals, r²SCAN is the main one, and only ωB97M-V has a term for dispersion.", "search": "At each distance r²SCAN searched the spins and the numbers of filled σ, π, δ and φ orbitals, in the like double-zeta basis, with real orbitals and the symmetry C2v. It moved one electron at a time, tried the neighbouring distances' configurations and orbitals, and tried opposite spins on the two atoms. The other methods ranked up to twelve of its configurations within 2 eV of its lowest, in that basis. Its own lowest few and each of theirs were then run in the triple-zeta basis, where each method gives its lowest. They all start from r²SCAN's orbitals, so they can miss a state that it puts higher or lacks, as where Hartree–Fock would part the two spins further, or slide into another of the same symmetry. No solution's stability was tested, so one may be a saddle point, and too high. For each free atom, up to eight within 2 eV were run in every method. A d-block atom was also run from every high-spin filling of its s and d orbitals, and of their hybrids. Under about 100 eV, Hartree–Fock then made a like search of its own for the pair, and gives the lower of its two results. MP2 and CCSD(T) weren't run on that search's states.", "correlated_methods": "CCSD(T) is unrestricted MP2 in the triple-zeta basis, plus the difference between CCSD(T) and MP2 in the double-zeta one, without its highest empty orbitals. For the pair it's the lowest over the configurations that are lowest in r²SCAN, ωB97M-V or MP2. A run with an amplitude over 0.6 has broken down, and isn't counted, for the pair or for an atom. CCSD(T) also needs the same Hartree–Fock determinant in both bases. So under 100 eV it isn't given where a jump in the difference between their MP2 correlation energies suggests otherwise, as at about 0.2% of points. MP2 and CCSD(T) correlate the outer 21 of the 101 electrons, and are given only at distances where a gap still lies between those and the rest. In MP2 tests of four heavy pairs that freeze shallow shells, that raised the repulsion by up to 4% at 20 to 110 eV, and by up to 16% at a few eV.", "formulas": "ZBL, Kr–C and Molière aren't calculations of this pair. They're the general screened Coulomb formulas that simulators of sputtering and implantation use, with the last two on Firsov's screening length, as in SDTrimSP's manual (Mutzke et al., report IPP 2019-02).", "numerical_checks": "A sample of 89 pairs was searched again, about twice as widely. Atoms with open d shells are the hardest to search, and there is one such atom in 39 of those pairs, and two in 14. Of the sample's 1845 distances, the second search was over 0.05 eV lower at 5 (at worst by 0.08 eV, for Mg–La at 2.2 Å, or 4% of its energy of 2.11 eV), and the first at 4 (at worst by 0.12 eV, for Br–Zr at 2 Å, or 7.1% of its energy of -1.67 eV). At 24 test geometries of 12 pairs, a much finer grid, exact integrals on the same density, and dropping fewer nearly dependent functions each moved r²SCAN's repulsion by at most 0.004 eV, and at most 0.7%.", "lab_check": "This sort of pair hasn't been checked against measurements, which we have only for pairs of noble gases. Pairs of noble gases missed our check against 26 curves of 14 pairs, which were fitted to the scattering of fast beams between 1954 and 1974, and mostly come from one review (Leonas, Sov. Phys. Usp. 15, 266 (1973)). At the middles of those curves, from 0.4 to 78 eV, r²SCAN's closest approach is off by a mean 5.4% (the mark was 5%, the signed mean is +3.7% and the worst 13%), CCSD(T)'s by 5.4% and the ZBL formula's by 9.7%. In its changes between pairs, of a mean 0.61 Å, r²SCAN is off by 21% (the mark was a third), with the right sign in 219 of the 222 over 0.1 Å.", "doubts": ["CCSD(T) puts the free Ti atom's configuration that is lowest in r²SCAN 1.0 eV over another. So the two methods' curves end in unlike atoms, and r²SCAN's last few eV are less sure, as are the formulas' errors against them."], "free_atoms_in_r²SCAN": {"Ti": {"spin": 4, "highest_filled_level_eV": -2.77, "spin_in_other_methods": {"PBE0": 2, "ωB97M-V": 2, "Hartree–Fock": 2, "MP2": 2, "CCSD(T)": 2}}, "Au": {"spin": 1, "highest_filled_level_eV": -6.33}}, "energies_eV": [{"distance_Å": 0.3, "r²SCAN": 9742.3, "LDA": 9721.3, "PBE0": 9737.7, "ωB97M-V": 9742.7, "Hartree–Fock": 9752.1, "ZBL": 10498.5, "Kr–C": 9690.2, "Molière": 10362.2}, {"distance_Å": 0.35, "r²SCAN": 6520.3, "LDA": 6501.8, "PBE0": 6516.6, "ωB97M-V": 6520.7, "Hartree–Fock": 6530.6, "ZBL": 7024.5, "Kr–C": 6453.3, "Molière": 7228.2}, {"distance_Å": 0.4, "r²SCAN": 4465.7, "LDA": 4450.5, "PBE0": 4463.2, "ωB97M-V": 4466.3, "Hartree–Fock": 4475.2, "ZBL": 4865.1, "Kr–C": 4439.1, "Molière": 5197.6}, {"distance_Å": 0.45, "r²SCAN": 3141.2, "LDA": 3128.7, "PBE0": 3139.4, "ωB97M-V": 3142.0, "Hartree–Fock": 3149.0, "ZBL": 3463.8, "Kr–C": 3134.4, "Molière": 3818.9}, {"distance_Å": 0.5, "r²SCAN": 2273.9, "LDA": 2263.3, "PBE0": 2272.7, "ωB97M-V": 2275.3, "Hartree–Fock": 2280.8, "ZBL": 2522.1, "Kr–C": 2261.8, "Molière": 2850.8}, {"distance_Å": 0.6, "r²SCAN": 1263.9, "LDA": 1255.8, "PBE0": 1263.2, "ωB97M-V": 1265.4, "Hartree–Fock": 1270.4, "ZBL": 1409.0, "Kr–C": 1240.5, "Molière": 1642.8}, {"distance_Å": 0.7, "r²SCAN": 718.0, "LDA": 711.6, "PBE0": 717.4, "ωB97M-V": 719.1, "Hartree–Fock": 723.4, "ZBL": 829.7, "Kr–C": 717.4, "Molière": 976.6}, {"distance_Å": 0.8, "r²SCAN": 417.5, "LDA": 412.7, "PBE0": 417.2, "ωB97M-V": 418.6, "Hartree–Fock": 422.3, "ZBL": 508.0, "Kr–C": 431.2, "Molière": 593.2}, {"distance_Å": 0.9, "r²SCAN": 251.2, "LDA": 247.4, "PBE0": 251.2, "ωB97M-V": 252.4, "Hartree–Fock": 255.9, "ZBL": 320.7, "Kr–C": 266.6, "Molière": 366.2}, {"distance_Å": 1.0, "r²SCAN": 155.1, "LDA": 151.9, "PBE0": 155.3, "ωB97M-V": 156.3, "Hartree–Fock": 160.0, "MP2": 155.6, "CCSD(T)": 157.2, "ZBL": 207.7, "Kr–C": 168.4, "Molière": 228.9}, {"distance_Å": 1.1, "r²SCAN": 97.12, "LDA": 94.27, "PBE0": 97.37, "ωB97M-V": 98.35, "Hartree–Fock": 102.1, "MP2": 97.28, "CCSD(T)": 98.98, "ZBL": 137.5, "Kr–C": 108.0, "Molière": 144.5}, {"distance_Å": 1.2, "r²SCAN": 61.16, "LDA": 58.61, "PBE0": 61.53, "ωB97M-V": 62.42, "Hartree–Fock": 66.19, "MP2": 61.08, "CCSD(T)": 62.84, "ZBL": 92.84, "Kr–C": 70.13, "Molière": 92.03}, {"distance_Å": 1.3, "r²SCAN": 38.67, "LDA": 36.18, "PBE0": 39.14, "ωB97M-V": 39.95, "Hartree–Fock": 43.71, "MP2": 38.41, "CCSD(T)": 40.18, "ZBL": 63.82, "Kr–C": 45.96, "Molière": 59.0}, {"distance_Å": 1.4, "r²SCAN": 24.14, "LDA": 21.87, "PBE0": 24.71, "ωB97M-V": 25.54, "Hartree–Fock": 29.17, "MP2": 23.87, "CCSD(T)": 25.53, "ZBL": 44.59, "Kr–C": 30.36, "Molière": 38.05}, {"distance_Å": 1.5, "r²SCAN": 14.82, "LDA": 12.66, "PBE0": 15.29, "ωB97M-V": 16.19, "Hartree–Fock": 19.71, "MP2": 14.58, "CCSD(T)": 16.12, "ZBL": 31.63, "Kr–C": 20.17, "Molière": 24.67}, {"distance_Å": 1.6, "r²SCAN": 8.662, "LDA": 6.664, "PBE0": 9.125, "ωB97M-V": 9.997, "Hartree–Fock": 13.27, "MP2": 8.768, "CCSD(T)": 9.827, "ZBL": 22.74, "Kr–C": 13.48, "Molière": 16.06}, {"distance_Å": 1.8, "r²SCAN": 1.77, "LDA": 0.274, "PBE0": 2.4, "ωB97M-V": 3.207, "Hartree–Fock": 5.749, "MP2": 2.206, "CCSD(T)": 2.932, "ZBL": 12.18, "Kr–C": 6.088, "Molière": 6.889}, {"distance_Å": 2.0, "r²SCAN": -1.311, "LDA": -2.442, "PBE0": -0.761, "ωB97M-V": -0.049, "Hartree–Fock": 1.863, "MP2": -0.721, "CCSD(T)": -0.286, "ZBL": 6.784, "Kr–C": 2.787, "Molière": 2.991}, {"distance_Å": 2.2, "r²SCAN": -2.571, "LDA": -3.477, "PBE0": -2.115, "ωB97M-V": -1.49, "Hartree–Fock": -0.03, "MP2": -2.089, "CCSD(T)": -1.728, "ZBL": 3.896, "Kr–C": 1.289, "Molière": 1.312}], "closest_approach": {"about": "The turning point of a head-on collision with that energy in the centre-of-mass frame, by interpolating each method's energies.", "values": [{"energy_eV": 1, "distance_Å": {"r²SCAN": 1.837, "LDA": 1.766, "PBE0": 1.87, "ωB97M-V": 1.917, "Hartree–Fock": 2.053, "MP2": 1.865, "CCSD(T)": 1.9, "ZBL": 2.726, "Kr–C": 2.266, "Molière": 2.266}, "formulas'_errors_in_%_of_r²SCAN's_distance": {"ZBL": 48.4, "Kr–C": 23.4, "Molière": 23.4}, "of_the_methods_but_Hartree–Fock": {"spread_in_%_of_r²SCAN's_distance": 8.2, "against_ZBL": "all stop the atoms closer together"}}, {"energy_eV": 3, "distance_Å": {"r²SCAN": 1.75, "LDA": 1.693, "PBE0": 1.774, "ωB97M-V": 1.809, "Hartree–Fock": 1.933, "MP2": 1.765, "CCSD(T)": 1.797, "ZBL": 2.297, "Kr–C": 1.981, "Molière": 1.999}, "formulas'_errors_in_%_of_r²SCAN's_distance": {"ZBL": 31.3, "Kr–C": 13.2, "Molière": 14.2}, "of_the_methods_but_Hartree–Fock": {"spread_in_%_of_r²SCAN's_distance": 6.6, "against_ZBL": "all stop the atoms closer together"}}, {"energy_eV": 10, "distance_Å": {"r²SCAN": 1.575, "LDA": 1.539, "PBE0": 1.583, "ωB97M-V": 1.6, "Hartree–Fock": 1.671, "MP2": 1.575, "CCSD(T)": 1.597, "ZBL": 1.866, "Kr–C": 1.675, "Molière": 1.712}, "formulas'_errors_in_%_of_r²SCAN's_distance": {"ZBL": 18.5, "Kr–C": 6.4, "Molière": 8.7}, "of_the_methods_but_Hartree–Fock": {"spread_in_%_of_r²SCAN's_distance": 3.9, "against_ZBL": "all stop the atoms closer together"}}, {"energy_eV": 30, "distance_Å": {"r²SCAN": 1.354, "LDA": 1.338, "PBE0": 1.358, "ωB97M-V": 1.364, "Hartree–Fock": 1.393, "MP2": 1.352, "CCSD(T)": 1.365, "ZBL": 1.516, "Kr–C": 1.403, "Molière": 1.455}, "formulas'_errors_in_%_of_r²SCAN's_distance": {"ZBL": 11.9, "Kr–C": 3.6, "Molière": 7.4}, "of_the_methods_but_Hartree–Fock": {"spread_in_%_of_r²SCAN's_distance": 2.0, "against_ZBL": "all stop the atoms closer together"}}, {"energy_eV": 100, "distance_Å": {"r²SCAN": 1.094, "LDA": 1.088, "PBE0": 1.094, "ωB97M-V": 1.096, "Hartree–Fock": 1.105, "MP2": 1.094, "CCSD(T)": 1.098, "ZBL": 1.181, "Kr–C": 1.118, "Molière": 1.181}, "formulas'_errors_in_%_of_r²SCAN's_distance": {"ZBL": 8.0, "Kr–C": 2.2, "Molière": 8.0}, "of_the_methods_but_Hartree–Fock": {"spread_in_%_of_r²SCAN's_distance": 0.9, "against_ZBL": "all stop the atoms closer together"}}, {"energy_eV": 300, "distance_Å": {"r²SCAN": 0.864, "LDA": 0.862, "PBE0": 0.864, "ωB97M-V": 0.865, "Hartree–Fock": 0.868, "ZBL": 0.915, "Kr–C": 0.875, "Molière": 0.942}, "formulas'_errors_in_%_of_r²SCAN's_distance": {"ZBL": 5.9, "Kr–C": 1.2, "Molière": 9.0}, "of_the_methods_but_Hartree–Fock": {"spread_in_%_of_r²SCAN's_distance": 0.4, "against_ZBL": "all stop the atoms closer together"}}, {"energy_eV": 1000, "distance_Å": {"r²SCAN": 0.641, "LDA": 0.64, "PBE0": 0.641, "ωB97M-V": 0.641, "Hartree–Fock": 0.642, "ZBL": 0.664, "Kr–C": 0.638, "Molière": 0.695}, "formulas'_errors_in_%_of_r²SCAN's_distance": {"ZBL": 3.6, "Kr–C": -0.4, "Molière": 8.5}, "of_the_methods_but_Hartree–Fock": {"spread_in_%_of_r²SCAN's_distance": 0.2, "against_ZBL": "all stop the atoms closer together"}}, {"energy_eV": 3000, "distance_Å": {"r²SCAN": 0.4569, "LDA": 0.4563, "PBE0": 0.4568, "ωB97M-V": 0.4569, "Hartree–Fock": 0.4573, "ZBL": 0.4723, "Kr–C": 0.4565, "Molière": 0.4911}, "formulas'_errors_in_%_of_r²SCAN's_distance": {"ZBL": 3.4, "Kr–C": -0.1, "Molière": 7.5}, "of_the_methods_but_Hartree–Fock": {"spread_in_%_of_r²SCAN's_distance": 0.1, "against_ZBL": "all stop the atoms closer together"}}]}, "momentum_transfer_cross_section": {"about": "The classical scattering integral of 1 − cos θ over the impact area, at that energy in the centre-of-mass frame, by our own quadrature. A calculated curve counts only where it's positive, so the pair's attraction is left out. The nuclear stopping is the energy that the moving atom loses to one at rest, integrated over the impact area, and so is that area times half its loss in a head-on collision. It's for the elements' mean masses, and leaves out electronic stopping.", "values": [{"energy_eV": 100, "area_Å²": {"r²SCAN": 4.33, "LDA": 4.27, "PBE0": 4.33, "ωB97M-V": 4.35, "Hartree–Fock": 4.44, "MP2": 4.32, "CCSD(T)": 4.36, "ZBL": 5.08, "Kr–C": 4.51, "Molière": 4.97}, "formulas'_errors_in_%_of_r²SCAN's_area": {"ZBL": 17.5, "Kr–C": 4.2, "Molière": 14.9}, "nuclear_stopping": {"Ti on Au": {"energy_in_the_laboratory_eV": 124, "eV_Å²": {"r²SCAN": 169.0, "ZBL": 199.0}}, "Au on Ti": {"energy_in_the_laboratory_eV": 511, "eV_Å²": {"r²SCAN": 696.0, "ZBL": 818.0}}}}, {"energy_eV": 300, "area_Å²": {"r²SCAN": 2.77, "LDA": 2.75, "PBE0": 2.77, "ωB97M-V": 2.77, "Hartree–Fock": 2.79, "ZBL": 3.12, "Kr–C": 2.85, "Molière": 3.25}, "formulas'_errors_in_%_of_r²SCAN's_area": {"ZBL": 12.8, "Kr–C": 2.8, "Molière": 17.6}, "nuclear_stopping": {"Ti on Au": {"energy_in_the_laboratory_eV": 373, "eV_Å²": {"r²SCAN": 325.0, "ZBL": 366.0}}, "Au on Ti": {"energy_in_the_laboratory_eV": 1534, "eV_Å²": {"r²SCAN": 1340.0, "ZBL": 1510.0}}}}, {"energy_eV": 1000, "area_Å²": {"r²SCAN": 1.57, "LDA": 1.56, "PBE0": 1.57, "ωB97M-V": 1.57, "Hartree–Fock": 1.57, "ZBL": 1.7, "Kr–C": 1.57, "Molière": 1.86}, "formulas'_errors_in_%_of_r²SCAN's_area": {"ZBL": 8.6, "Kr–C": 0.3, "Molière": 18.5}, "nuclear_stopping": {"Ti on Au": {"energy_in_the_laboratory_eV": 1243, "eV_Å²": {"r²SCAN": 613.0, "ZBL": 666.0}}, "Au on Ti": {"energy_in_the_laboratory_eV": 5115, "eV_Å²": {"r²SCAN": 2520.0, "ZBL": 2740.0}}}}, {"energy_eV": 3000, "area_Å²": {"r²SCAN": 0.843, "LDA": 0.841, "PBE0": 0.843, "ωB97M-V": 0.843, "Hartree–Fock": 0.844, "ZBL": 0.899, "Kr–C": 0.837, "Molière": 0.987}, "formulas'_errors_in_%_of_r²SCAN's_area": {"ZBL": 6.6, "Kr–C": -0.8, "Molière": 17.0}, "nuclear_stopping": {"Ti on Au": {"energy_in_the_laboratory_eV": 3729, "eV_Å²": {"r²SCAN": 989.0, "ZBL": 1050.0}}, "Au on Ti": {"energy_in_the_laboratory_eV": 15345, "eV_Å²": {"r²SCAN": 4070.0, "ZBL": 4340.0}}}}]}, "electronic_states": {"about": "In r²SCAN. The screening is the energy as a share of the bare nuclei's repulsion. The spin is the excess of electrons with one spin over those with the other, or 2S. Where S² is well over S(S + 1), the determinant mixes several spin states, and its spin needn't be the true ground state's. Other methods' spins are given where their lowest configuration's differs. A dipole is positive if the second atom's end is. The next configuration's energy is over the lowest's, and is given only where one that was run lies within 1 eV. It has to differ in its numbers of σ, π, δ or φ electrons, or of doubly filled orbitals.", "values": [{"distance_Å": 0.3, "screening": 0.117, "electrons": "35 σ, 42 π, 20 δ, 4 φ", "spin": 3, "S²": 3.76, "highest_filled_level_eV": -5.37, "dipole_D": -0.03, "starts_tried": 15}, {"distance_Å": 0.35, "screening": 0.0912, "electrons": "35 σ, 42 π, 20 δ, 4 φ", "spin": 3, "S²": 3.76, "highest_filled_level_eV": -4.21, "dipole_D": 0.69, "spin_in_other_methods": {"LDA": 1, "PBE0": 1, "ωB97M-V": 1, "Hartree–Fock": 1}, "next_configuration_eV": 0.16, "starts_tried": 16}, {"distance_Å": 0.4, "screening": 0.0714, "electrons": "36 σ, 41 π, 20 δ, 4 φ", "spin": 1, "S²": 0.76, "highest_filled_level_eV": -2.91, "dipole_D": -0.81, "starts_tried": 15}, {"distance_Å": 0.45, "screening": 0.0565, "electrons": "37 σ, 40 π, 20 δ, 4 φ", "spin": 1, "S²": 0.75, "highest_filled_level_eV": -2.85, "dipole_D": 2.37, "next_configuration_eV": 0.08, "starts_tried": 20}, {"distance_Å": 0.5, "screening": 0.0454, "electrons": "36 σ, 42 π, 19 δ, 4 φ", "spin": 3, "S²": 3.76, "highest_filled_level_eV": -3.25, "dipole_D": -1.62, "spin_in_other_methods": {"LDA": 1}, "next_configuration_eV": 0.25, "starts_tried": 19}, {"distance_Å": 0.6, "screening": 0.0303, "electrons": "37 σ, 42 π, 18 δ, 4 φ", "spin": 5, "S²": 8.75, "highest_filled_level_eV": -3.95, "dipole_D": -4.04, "starts_tried": 23}, {"distance_Å": 0.7, "screening": 0.0201, "electrons": "38 σ, 42 π, 17 δ, 4 φ", "spin": 3, "S²": 3.77, "highest_filled_level_eV": -4.0, "dipole_D": -3.19, "next_configuration_eV": 0.74, "starts_tried": 26}, {"distance_Å": 0.8, "screening": 0.0133, "electrons": "38 σ, 42 π, 17 δ, 4 φ", "spin": 3, "S²": 3.77, "highest_filled_level_eV": -3.33, "dipole_D": -2.83, "starts_tried": 19}, {"distance_Å": 0.9, "screening": 0.00903, "electrons": "38 σ, 42 π, 17 δ, 4 φ", "spin": 3, "S²": 3.77, "highest_filled_level_eV": -3.17, "dipole_D": -3.03, "starts_tried": 20}, {"distance_Å": 1.0, "screening": 0.0062, "electrons": "38 σ, 42 π, 17 δ, 4 φ", "spin": 3, "S²": 3.77, "highest_filled_level_eV": -3.48, "dipole_D": -3.49, "starts_tried": 20}, {"distance_Å": 1.1, "screening": 0.00427, "electrons": "38 σ, 42 π, 17 δ, 4 φ", "spin": 3, "S²": 3.77, "highest_filled_level_eV": -4.0, "dipole_D": -3.97, "next_configuration_eV": 0.96, "starts_tried": 26}, {"distance_Å": 1.2, "screening": 0.00293, "electrons": "38 σ, 42 π, 17 δ, 4 φ", "spin": 3, "S²": 3.77, "highest_filled_level_eV": -3.89, "dipole_D": -4.36, "next_configuration_eV": 0.5, "starts_tried": 28}, {"distance_Å": 1.3, "screening": 0.00201, "electrons": "38 σ, 42 π, 17 δ, 4 φ", "spin": 3, "S²": 3.77, "highest_filled_level_eV": -3.73, "dipole_D": -4.72, "next_configuration_eV": 0.03, "starts_tried": 23}, {"distance_Å": 1.4, "screening": 0.00135, "electrons": "39 σ, 41 π, 17 δ, 4 φ", "spin": 3, "S²": 3.76, "highest_filled_level_eV": -3.66, "dipole_D": -1.57, "next_configuration_eV": 0.26, "starts_tried": 29}, {"distance_Å": 1.5, "screening": 0.000888, "electrons": "39 σ, 41 π, 17 δ, 4 φ", "spin": 3, "S²": 3.76, "highest_filled_level_eV": -3.45, "dipole_D": -1.96, "next_configuration_eV": 0.02, "starts_tried": 21}, {"distance_Å": 1.6, "screening": 0.000554, "electrons": "39 σ, 40 π, 18 δ, 4 φ", "spin": 3, "S²": 3.76, "highest_filled_level_eV": -2.66, "dipole_D": 0.3, "next_configuration_eV": 0.03, "starts_tried": 20}, {"distance_Å": 1.8, "screening": 0.000127, "electrons": "39 σ, 41 π, 17 δ, 4 φ", "spin": 3, "S²": 3.76, "highest_filled_level_eV": -3.28, "dipole_D": -0.83, "next_configuration_eV": 0.18, "starts_tried": 18}, {"distance_Å": 2.0, "screening": -0.000105, "electrons": "39 σ, 41 π, 17 δ, 4 φ", "spin": 3, "S²": 3.76, "highest_filled_level_eV": -3.62, "dipole_D": -0.97, "next_configuration_eV": 0.34, "starts_tried": 20}, {"distance_Å": 2.2, "screening": -0.000226, "electrons": "39 σ, 41 π, 17 δ, 4 φ", "spin": 3, "S²": 3.76, "highest_filled_level_eV": -3.96, "dipole_D": -1.49, "next_configuration_eV": 0.33, "starts_tried": 21}]}, "convergence_with_the_basis": [{"distance_Å": 0.45, "r²SCAN_eV": {"double_zeta": 3180.3, "triple_zeta": 3141.2, "quadruple_zeta": 3137.8}, "triple_over_quadruple_in_%": 0.1}, {"distance_Å": 0.9, "r²SCAN_eV": {"double_zeta": 257.9, "triple_zeta": 251.2, "quadruple_zeta": 249.7}, "triple_over_quadruple_in_%": 0.6}, {"distance_Å": 1.4, "r²SCAN_eV": {"double_zeta": 24.76, "triple_zeta": 24.14, "quadruple_zeta": 24.05}, "triple_over_quadruple_in_%": 0.4}, {"distance_Å": 1.8, "r²SCAN_eV": {"double_zeta": 1.845, "triple_zeta": 1.77, "quadruple_zeta": 1.769}, "triple_over_quadruple_in_%": 0.1}], "against_VASP": {"about": "How close VASP's PAW files can come. These are other runs than those above: r²SCAN without spin and with Fermi smearing of 0.3 eV, for the pair and its atoms, so that both codes treat spin and occupations alike. The values are free energies. VASP had its PBE-made files, a cubic box of 11 Å and the stated cutoff. Its error is against PySCF with all electrons, and includes those of its frozen cores, its overlapping spheres, its cutoff and its box, and that of PySCF's basis. The box's reached 3.5% in tests with Cs, at 3 eV. VASP's error is given as a percentage only where the all-electron repulsion is over 3 eV. A null is a run that didn't converge or finish, as VASP's may not where its spheres overlap far.", "values": [{"distance_Å": 1.0, "all_electrons_eV": 154.4, "VASP_eV": {"Ti and Au at 400 eV": 66.98, "Ti_pv and Au at 400 eV": 92.31, "Ti_sv_GW and Au_sv_GW at 900 eV": 182.1}, "error_in_%": {"Ti and Au at 400 eV": -56.6, "Ti_pv and Au at 400 eV": -40.2, "Ti_sv_GW and Au_sv_GW at 900 eV": 17.9}}, {"distance_Å": 1.1, "all_electrons_eV": 96.43, "VASP_eV": {"Ti and Au at 400 eV": 45.63, "Ti_pv and Au at 400 eV": 59.32, "Ti_sv_GW and Au_sv_GW at 900 eV": 111.3}, "error_in_%": {"Ti and Au at 400 eV": -52.7, "Ti_pv and Au at 400 eV": -38.5, "Ti_sv_GW and Au_sv_GW at 900 eV": 15.4}}, {"distance_Å": 1.2, "all_electrons_eV": 60.39, "VASP_eV": {"Ti and Au at 400 eV": 31.11, "Ti_pv and Au at 400 eV": 39.83, "Ti_sv_GW and Au_sv_GW at 900 eV": 68.29}, "error_in_%": {"Ti and Au at 400 eV": -48.5, "Ti_pv and Au at 400 eV": -34.0, "Ti_sv_GW and Au_sv_GW at 900 eV": 13.1}}, {"distance_Å": 1.3, "all_electrons_eV": 37.66, "VASP_eV": {"Ti and Au at 400 eV": 21.45, "Ti_pv and Au at 400 eV": 27.51, "Ti_sv_GW and Au_sv_GW at 900 eV": 41.52}, "error_in_%": {"Ti and Au at 400 eV": -43.0, "Ti_pv and Au at 400 eV": -26.9, "Ti_sv_GW and Au_sv_GW at 900 eV": 10.3}}, {"distance_Å": 1.4, "all_electrons_eV": 23.18, "VASP_eV": {"Ti and Au at 400 eV": 14.93, "Ti_pv and Au at 400 eV": 19.02, "Ti_sv_GW and Au_sv_GW at 900 eV": 24.8}, "error_in_%": {"Ti and Au at 400 eV": -35.6, "Ti_pv and Au at 400 eV": -18.0, "Ti_sv_GW and Au_sv_GW at 900 eV": 7.0}}, {"distance_Å": 1.5, "all_electrons_eV": 13.87, "VASP_eV": {"Ti and Au at 400 eV": 10.25, "Ti_pv and Au at 400 eV": 12.64, "Ti_sv_GW and Au_sv_GW at 900 eV": 14.46}, "error_in_%": {"Ti and Au at 400 eV": -26.1, "Ti_pv and Au at 400 eV": -8.8, "Ti_sv_GW and Au_sv_GW at 900 eV": 4.3}}, {"distance_Å": 1.6, "all_electrons_eV": 7.789, "VASP_eV": {"Ti and Au at 400 eV": 6.551, "Ti_pv and Au at 400 eV": 7.723, "Ti_sv_GW and Au_sv_GW at 900 eV": 8.019}, "error_in_%": {"Ti and Au at 400 eV": -15.9, "Ti_pv and Au at 400 eV": -0.9, "Ti_sv_GW and Au_sv_GW at 900 eV": 3.0}}, {"distance_Å": 1.8, "all_electrons_eV": 1.137, "VASP_eV": {"Ti and Au at 400 eV": 1.083, "Ti_pv and Au at 400 eV": 1.398, "Ti_sv_GW and Au_sv_GW at 900 eV": 1.198}}, {"distance_Å": 2.0, "all_electrons_eV": null, "VASP_eV": {"Ti and Au at 400 eV": -1.752, "Ti_pv and Au at 400 eV": -1.605, "Ti_sv_GW and Au_sv_GW at 900 eV": -1.696}}, {"distance_Å": 2.2, "all_electrons_eV": -2.824, "VASP_eV": {"Ti and Au at 400 eV": -2.849, "Ti_pv and Au at 400 eV": -2.774, "Ti_sv_GW and Au_sv_GW at 900 eV": -2.799}}]}, "run_times": ["a free atom's levels in PySCF, in r²SCAN and then Hartree–Fock, to choose its frozen core, 2 runs (1 atoms): 5 to 28 s each on 16 vCPUs (AMD EPYC).", "all-electron runs of a free atom in PySCF: a search of its configurations in r²SCAN, and then LDA, PBE0, ωB97M-V, Hartree–Fock, MP2 and CCSD(T), 2 runs (1 atoms): 98 to 216 s each on 16 vCPUs (AMD EPYC).", "all-electron runs of the pair at each distance in PySCF: a search of its configurations in r²SCAN, and then LDA, PBE0, ωB97M-V, Hartree–Fock, MP2 and CCSD(T) (2 atoms): 8,242 s on 32 vCPUs (AMD EPYC).", "a search of the pair's configurations, in all-electron Hartree–Fock in PySCF (2 atoms): 4,527 s on 32 vCPUs (AMD EPYC).", "all-electron runs of a free atom in PySCF, from each high-spin filling of its s and d orbitals: r²SCAN, LDA, PBE0, ωB97M-V, Hartree–Fock, MP2 and CCSD(T), 2 runs (1 atoms): 86 to 109 s each on 16 vCPUs (AMD EPYC).", "all-electron r²SCAN single points without spin in PySCF, of the pair and its atoms (2 atoms): 418 s on 16 vCPUs (AMD EPYC)."]}